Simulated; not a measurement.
{"formula": "Ca8Rh2Au", "space_group": "Cm", "property": "relaxed structure and formation energy", "method": {"name": "r²SCAN", "program": "dft", "known_error": "On alloys and other crystals with few anions or none in our tests, it missed measured formation enthalpies by 0.05 eV per atom and volumes by 1.5% on average. Its competing phases and elements may have used any of our builds. Put on one zero, their energies agreed within 0.13 meV per atom in nine of ten, but about one magnetic run in fifty ended in another state."}, "notes": ["A learned potential took the relaxation's first steps, and DFT finished it. No distortion of lower symmetry was looked for, except any that an order of spins or orbitals brings, so the crystal may be unstable against one.", "The values with spin–orbit coupling rest on a further run, with no atom moved. All the others leave it out.", "The hull is built from a list of measured and predicted phases of these elements, in the same method. Most of those were relaxed by a learned potential and then loosely by DFT, which in a few left the potential's cell as it was.", "In our tests the cohesive energies of 22 transition metals missed by 0.4 eV per atom on average, and a compound carries its elements' errors in proportion.", "The states at the Fermi level are averaged over about 0.1 eV.", "A label such as Ca1 counts that element's sites, in the structure's order.", "The formation energy is relative to fcc Ca, fcc Rh and fcc Au.", "Our list of phases has no other structure of this formula, so none was compared."], "structure": {"cell": {"a": 8.756, "b": 12.921, "c": 6.109, "beta": 106.96}, "sites": [["Ca", "2a", 0, 0, 0], ["Ca", "2a", 0.262, 0, 0.5957], ["Ca", "4b", 0.1256, 0.2767, 0.7883], ["Ca", "4b", 0.3328, 0.3646, 0.3778], ["Ca", "4b", 0.4244, 0.1364, 0.1924], ["Rh", "4b", 0.1318, 0.1861, 0.297], ["Au", "2a", 0.6251, 0, 0.9678]], "relaxed_in": "r²SCAN", "before_relaxation": {"source": "a calculated one from the Alexandria database", "space_group": "Cm", "cell": {"a": 8.811, "b": 13.047, "c": 6.038, "beta": 106.87}, "sites": [["Ca", "2a", 0, 0, 0], ["Ca", "2a", 0.2582, 0, 0.5984], ["Ca", "4b", 0.1238, 0.2734, 0.7918], ["Ca", "4b", 0.3304, 0.3655, 0.3799], ["Ca", "4b", 0.423, 0.1354, 0.1968], ["Rh", "4b", 0.1296, 0.1861, 0.2993], ["Au", "2a", 0.6229, 0, 0.9586]]}}, "values": {"formation_energy_eV_per_atom": -0.338, "energy_above_hull_meV_per_atom": 62, "cohesive_energy_eV_per_atom": 3.15, "band_gap_eV": 0.0, "states_at_fermi_level_per_eV_per_atom": 0.51, "unenhanced_sommerfeld_coefficient_mJ_per_K2_per_mol_of_atoms": 1.21, "density_g_per_cm3": 3.63, "volume_Å3_per_atom": 30.05, "magnetic_order": "none", "formation_energy_with_spin_orbit_eV_per_atom": -0.339, "band_gap_with_spin_orbit_eV": 0.0, "states_at_fermi_level_with_spin_orbit_per_eV_per_atom": 0.51, "dimensions_of_bonding": 3, "is_polar": true, "nearest_neighbours_Å": {"Ca–Rh": 2.86, "Ca–Au": 3.08}, "neighbours": {"Ca1": "2 Rh at 3.03 Å, 1 Au at 3.23 Å and 4 Ca (2 at 3.54, 1 at 3.69 and 1 at 3.83 Å)", "Ca2": "2 Rh at 3.03 Å, 1 Au at 3.33 Å and 10 Ca at 3.64 to 4.05 Å", "Ca3": "1 Au at 3.09 Å, 2 Rh at 3.24 and 3.31 Å and 6 Ca at 3.53 to 3.73 Å", "Ca4": "2 Rh at 2.86 and 2.88 Å, 1 Au at 3.16 Å and 7 Ca at 3.34 to 3.71 Å", "Ca5": "2 Rh at 2.88 and 2.89 Å, 1 Au at 3.08 Å and 9 Ca at 3.34 to 3.97 Å", "Rh": "8 Ca at 2.86 to 3.31 Å", "Au": "8 Ca at 3.08 to 3.33 Å"}, "lowest_mixture_of_other_formulas": [{"formula": "Ca3Rh", "space_group": "Pnma", "share_of_atoms": 0.606, "formation_energy_eV_per_atom": -0.305, "structure_is_by_analogy": true}, {"formula": "Ca5Au2", "space_group": "C2/c", "share_of_atoms": 0.212, "formation_energy_eV_per_atom": -0.573, "structure_is_from": "the Materials Project"}, {"formula": "Ca4RhAu", "space_group": "C2/c", "share_of_atoms": 0.182, "formation_energy_eV_per_atom": -0.52, "structure_is_from": "Alexandria"}], "energy_above_that_mixture_meV_per_atom": 62}, "notes_on_the_results": {"notes": ["No moments survive from a start with parallel spins."]}, "run_times": {"relaxation_and_ground_state": ["The learned potential PET-MAD, first guess at the structure, which DFT may not use (11 atoms): 11 s on 4 vCPUs (AMD EPYC).", "r²SCAN single point, 2 runs (11 atoms): 20 s (96 k-points, light settings) and 58 s (30 k-points, spin-polarised) on 4 vCPUs (AMD EPYC).", "r²SCAN single point, 2 runs (11 atoms): 18 s (96 k-points, spin-polarised, light settings) and 21 s (288 k-points) on 16 vCPUs (AMD EPYC).", "r²SCAN relaxation (11 atoms, 135 k-points, 5 steps): 22 s on 16 vCPUs (AMD EPYC).", "r²SCAN single point with band energies (11 atoms, 150 k-points, bands at 219 k-points): 39 s on 16 vCPUs (AMD EPYC).", "r²SCAN single point with density of states (11 atoms, 75 k-points, 600-point k-mesh for the density of states): 32 s on 16 vCPUs (AMD EPYC).", "r²SCAN+SOC single point with density of states (11 atoms, 75 k-points, 600-point k-mesh for the density of states): 87 s on 16 vCPUs (AMD EPYC).", "Together these used 64 vCPU-minutes."]}}